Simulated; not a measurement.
{"step": "CHOH* → COH* + H*", "face": "NiSi(010)", "about": "Part of a network of reactions for the thermal atomic layer deposition of NiSi on itself. The slab was cut from the crystal at rev-vdW-DF2's lattice (a = 5.156, b = 3.364, c = 5.600 Å), and is 6.7 Å thick, with its lowest 40% of atoms held and Ni and Si outermost. In rev-vdW-DF2 its surface energy is 16% above that of the lowest face that was tried, (111), at chemical potentials midway between those of the film's equilibria with its two neighbouring solids. In rev-vdW-DF2's tests of this slab with Cl, CO and an adatom, a finer k-mesh than the energies' moved an energy of adsorption by up to 0.01 eV (0.9%), a wider cell (where the site was the same) by 0.05 eV (3.9%), and more held layers by 0.03 eV (2.3%), where the percentages are of those energies' mean size. Large adsorbates in the wide cell also shift the top atoms sideways, by up to 0.5 Å, which those tests don't cover. ", "method": "Plane-wave PAW DFT in our DFT code. rev-vdW-DF2 made the structures and vibrations, from starts that learned potentials proposed, and r²SCAN+rVV10, optB88-vdW and RPBE are single points on those structures. optB88-vdW is close kin to rev-vdW-DF2, so their agreement shows little, and RPBE has no dispersion, so it binds large fragments too weakly. A star marks what is adsorbed. Each fragment is alone in its cell on a clean face, where a film that grows is crowded and rough. Energies are electronic, with no zero-point energy unless they say so. The slab is Ni40Si40, with its lowest 32 atoms held, in a cell of 1.16 nm² by 22.5 Å, with a dipole correction. Its k-mesh is 2×2 shifted for structures and 3×3 shifted for energies, which are extrapolated from a Gaussian smearing of 0.2 eV. Each energy had a search for lower electronic states. rev-vdW-DF2's also tested for a magnet, and the other methods have spin only where it found one. Wavenumbers are with the slab held still, so by the reduced mass the stretch of a bond to one of its atoms is too low, by up to about half where that atom is much the lighter. Reactants and products are each at their lowest found, and apart, from runs that aren't among those timed here. Atoms count as bonded within 1.22 times the sum of their covalent radii plus 0.1 Å, and hollows of different stacking aren't told apart.", "search": "The learned potential PET-MAD began 18 scans and 40 guesses with the bonds half made, and refined the lowest, which it also tried at 24 other places. Another learned potential climbed from 32 copies of the lowest tops. DFT tried 4 of the lowest paths, and a lower one may exist. Moves between sites and conformers are taken to be faster than the step. One calculator jumped between all these structures, which is the likely cause of any warning on its trajectory's energy.", "known_errors": ["Against 15 barriers of small molecules on Ru, Rh, Ir and NiAl, derived from measurements (three are those of functionals that match molecular beams, one of them RPBE), the mean absolute error was 0.41 eV (46% of the mean size) in rev-vdW-DF2, 0.50 (55%) in r²SCAN+rVV10, 0.35 (39%) in optB88-vdW and 0.16 (18%) in RPBE. On average rev-vdW-DF2 put the 7 from the gas 0.56 eV (77%) too low, the 5 splittings on the surface 0.29 eV (31%) too low and the 3 recombinations 0.28 eV (22%) too high. In rev-vdW-DF2, 29 differences between them of over 0.2 eV (0.87 on average) were 58% off, and 86% had the right sign. So rev-vdW-DF2 missed our pass mark (0.2 eV and 25%, with differences under 50% off and 85% right in sign). RPBE met it. Trends between faces are barely tested. No measured case had a halogen, a precursor or a large ligand, or was on Mo or a silicide.", "A random 162 steps were searched again on PET-MAD alone, about three times as hard and from another seed. In rev-vdW-DF2 its top was over 0.1 eV lower (about 14% of a typical barrier) in 24, and that much higher in 11. Only 10 of the lower ones were converged saddles that lead to the products, and those were at most 0.5 eV lower.", "As a test of the program alone, VASP made r²SCAN+rVV10 single points on the same structures for 1099 steps of smaller fragments without spin. Its barriers differed from our DFT code's by a mean 0.004 eV (0.6% of their mean size), and by at most 0.03."], "outcome": "The top is a saddle that was converged on DFT's forces, with a negative curvature along its mode. DFT relaxations from its two sides gave the structures before and after it. Those could stop at 0.05 eV/Å, so either may be a shelf and no true minimum.", "top_above_the_reactants_eV": {"rev-vdW-DF2": 0.97, "r²SCAN+rVV10": 1.09, "optB88-vdW": 1.04, "RPBE": 0.91, "range": "0.18 eV, 18% of their mean size (0.12 eV without RPBE)"}, "reaction_energy_eV": {"rev-vdW-DF2": 0.31, "r²SCAN+rVV10": 0.3, "optB88-vdW": 0.32, "RPBE": 0.26, "range": "0.06 eV, 20% of their mean size (0.02 eV without RPBE)", "signs": "agree"}, "rates": {"about": "By transition-state theory, at kT/h over the highest in free energy of the top and the two sides, with no tunnelling, diffusion or count of equivalent paths. Where two fragments meet, a constant is per site, and is to be multiplied by both coverages. The adsorbate's atoms vibrate harmonically on a rigid slab, with imaginary modes and those under 50 cm⁻¹ raised to that, which understates the entropy of what is loosely bound.", "°C": [200, 300, 400], "forward": {"rev-vdW-DF2_zero_point_change_to_the_top_eV": -0.16, "rev-vdW-DF2_prefactor_over_the_top_at_300_°C_per_s": "2.9e+13", "log10_rate_constant_per_s": {"rev-vdW-DF2": [4.7, 6.3, 7.5], "r²SCAN+rVV10": [3.5, 5.3, 6.6], "optB88-vdW": [4.0, 5.7, 7.0], "RPBE": [5.4, 6.9, 8.0], "range": [1.9, 1.6, 1.4], "range_without_RPBE": [1.2, 1.0, 0.9]}}, "backward": {"rev-vdW-DF2_zero_point_change_to_the_top_eV": -0.05, "rev-vdW-DF2_prefactor_over_the_top_at_300_°C_per_s": "7.3e+12", "log10_rate_constant_per_s": {"rev-vdW-DF2": [6.3, 7.5, 8.3], "r²SCAN+rVV10": [4.9, 6.3, 7.3], "optB88-vdW": [5.6, 6.9, 7.8], "RPBE": [6.4, 7.5, 8.4], "range": [1.5, 1.2, 1.1], "range_without_RPBE": [1.4, 1.2, 1.0]}}}, "in_rev-vdW-DF2": {"apart": {"CHOH*": "C to 2 Si; O to 1 Ni", "COH*": "C to 1 Ni and 2 Si", "H*": "H to 1 Si"}, "along_the_path": {"before": {"eV_against_the_top_on_the_structures_mesh": -0.88, "parting_C1–H2_Å": 1.11, "bonded": "C to 2 Si"}, "top": {"eV_against_the_top_on_the_structures_mesh": 0.0, "parting_C1–H2_Å": 1.74, "bonded": "C to 1 Ni and 2 Si; H to 1 Ni"}, "after": {"eV_against_the_top_on_the_structures_mesh": -0.28, "parting_C1–H2_Å": 2.5, "bonded": "C to 1 Ni and 2 Si; H to 2 Ni"}}, "at_the_top": {"bonds_to_the_slab_Å": {"C1–Si(s)": [1.92, 1.93], "C1–Ni(s)": [2.25], "H2–Ni(s)": [1.56]}, "own_bonds_Å": {"C1–O3": 1.38, "O3–H4": 0.98}, "bader_charge_e": -1.35, "bader_charges_e": {"C1": -0.76, "H2": -0.09, "O3": -1.05, "H4": 0.55}, "work_function_eV": {"clean": 5.01, "with_it": 4.85}, "d_band_centre_of_the_bonded_atoms_when_clean_eV": -1.77, "largest_move_of_a_slab_atom_Å": 0.19, "wavenumbers_cm-1": "886i 121 190 305 314 425 606 720 1045 1238 1606 3591", "structure_Å": "C1 0.00 0.00 1.09; H2 1.19 1.24 0.81; O3 -0.04 0.08 2.47; H4 0.56 -0.59 2.85; Si(s) 0.44 -1.55 0.05; Si(s) -1.35 0.89 0.04; Ni(s) 1.95 0.16 -0.01"}}, "run_times": ["a search for a fragment's poses with the learned potential PET-MAD (84 atoms): 184 s on 16 vCPUs (AMD EPYC).", "a search for a step's saddles with the learned potential PET-MAD (84 atoms): 1,062 s on 16 vCPUs (AMD EPYC).", "rev-vdW-DF2 search for a saddle and its ends in our DFT code, with the learned potential PET-MAD choosing the steps, 2 runs (84 atoms): 780 to 2,019 s each on 16 vCPUs (Intel Xeon).", "rev-vdW-DF2 relaxation of a slab in our DFT code (80 atoms): 40 s on 16 vCPUs (Intel Xeon).", "rev-vdW-DF2 single point on a slab in our DFT code, with a search for lower electronic states, 3 runs (80 to 84 atoms): 25 to 580 s each on 16 vCPUs (AMD EPYC, Intel Xeon).", "r²SCAN+rVV10 single point on a slab in our DFT code, with a search for lower electronic states, 2 runs (80 to 84 atoms): 106 to 243 s each on 16 vCPUs (AMD EPYC, Intel Xeon).", "optB88-vdW single point on a slab in our DFT code, with a search for lower electronic states, 2 runs (80 to 84 atoms): 48 to 58 s each on 16 vCPUs (AMD EPYC, Intel Xeon).", "RPBE single point on a slab in our DFT code, with a search for lower electronic states, 2 runs (80 to 84 atoms): 28 to 93 s each on 16 vCPUs (AMD EPYC, Intel Xeon).", "searches for saddles and their ends with a learned potential, and not DFT (84 atoms): 25 s on one shared H100.", "rev-vdW-DF2 force constants of an adsorbate by finite differences in our DFT code (84 atoms): 624 s on 16 vCPUs (Intel Xeon)."]}